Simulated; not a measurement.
{"formula": "YCu2", "space_group": "Imma", "property": "dilute substitutional solute", "of": {"solute": "Ba"}, "method": {"name": "r²SCAN supercell, relaxed in a fixed cell and corrected for its strain", "program": "dft", "known_error": "In pure non-magnetic metals, plain r²SCAN missed 22 measured heats of solution by 0.13 eV on average and up to 0.5, 32 changes of volume by 0.6 Å³ and up to 3.8, with transition metals' the worst, and 18 bindings with a vacancy by 0.07 eV and up to 0.2, and all three heats at saturation were 0.3 to 0.7 eV too high; no compound was checked."}, "notes": ["One atom of Ba took the place of one of Y or Cu in a supercell of 48 atoms that repeats every 10.0 Å, and the atoms were relaxed in the fixed cell. Each of two unlike sites was calculated."], "caution": "The crystal's structure or ground state is in some doubt; see the notes after the results.", "values": {"replaces": "Y", "heat_of_solution_from_its_element_eV": 1.14, "chemical_potential_of_the_replaced_atom_for_that_heat_from_its_element_eV": -0.45, "heat_of_solution_at_saturation_eV": 1.14, "change_of_volume_Å3_per_solute_atom": 12.7}, "structure": {"cell": {"a": 4.257, "b": 6.857, "c": 7.256}, "sites": [["Y", "4e", 0, 0.25, 0.0429], ["Cu", "8h", 0, 0.0522, 0.665]], "relaxed_in": "r²SCAN", "starting_structure": "a measured one from the Crystallography Open Database"}, "ground_state": {"method": "r²SCAN", "program": "dft", "energy_above_hull_meV_per_atom": 0, "magnetic_order": "none"}, "notes_on_the_results": {"notes": ["Its heat of solution on Y is 1.14 eV, counted from bcc Ba (space group Im-3m). That is for the growth of the host that favours the solute most, with a chemical potential, counted from the element at 0 K, of −0.45 eV for Y, in equilibrium with solid YCu₅ from the Materials Project. The heat would be 2.77 eV on Cu, in the growth that favours each. So those differences needn't be site preferences. The Ba prefers the site of Y to that of Cu by 1.74 eV where the host is grown poorest in Y, and the site of Y to that of Cu by 1.41 eV where it is poorest in Cu. None of the compounds of Ba that were calculated would form first in that growth, so the heat at saturation is the same. The higher the heat at saturation, the less dissolves.", "With the Ba on Y, relaxing moves the nearest atoms: 12 Cu by 0.10 Å outwards on average; 2 Y by 0.06 Å outwards. The Ba ends 0.10 Å off the site, and as nearest neighbours has 12 Cu at 3.04 to 3.22 Å and 2 Y at 3.57 Å. By the cell's stress and the host's bulk modulus, each atom of Ba would swell the crystal by 12.7 Å³, or 72% of a mean atom's volume. For the fixed cell's strain, 0.04 eV has been taken off its energy there. For a large misfit, larger cells changed the heats by up to 0.2 eV in our three tests, and may change them by more. This state has no moments, and no run started with one on the solute.", "On Cu the Ba would change the volume by +24.3 Å³, and has 4 Cu at 2.73 to 2.79 Å and 2 Y at 3.12 Å.", "No site between the atoms was calculated. Each cell was relaxed again after the Ba had been pushed 0.3 Å off its place, so that no symmetry could hold it. That gained no more than 0.02 eV. A lower form may still have been missed. Zero-point motion and the entropy of vibrations are left out.", "The remaining notes are on the crystal's structure and ground state.", "Learned potentials relaxed some other structures of this formula and put them higher, and DFT didn't calculate them, so one may still be lower."]}, "run_times": {"this_property": ["Choice of a supercell: 3 s on 16 vCPUs (AMD EPYC).", "r²SCAN single point (6 atoms, 1,728 k-points): 2.3 min on 4 vCPUs (Intel Xeon 6975P-C).", "r²SCAN single point, 6 runs: from 34 s (6 atoms, 1,728 k-points) to 3.2 min (48 atoms, 6×6×6 k-mesh) on 16 vCPUs, summing to 8.6 min.", "r²SCAN relaxation in a fixed cell, 6 runs (48 atoms, 16 k-points): from 27 s (4 steps) to 61 s (5 steps) on 16 vCPUs (AMD EPYC), summing to 4.6 min.", "Together these used 3.7 vCPU-hours.", "Its runs, timed or not, include those on the perfect crystal, but not any shared ones behind its elements' energies and its competing phases."]}}